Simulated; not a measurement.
{"formula": "Ca5Ga2As6", "space_group": "Pbam", "property": "Seebeck coefficient against doping and temperature", "of": {"carriers": "holes"}, "method": {"name": "Boltzmann equation at a constant relaxation time, on r²SCAN's bands with spin–orbit coupling", "program": "The DFT code and BoltzTraP2 26.3.1", "known_error": "In our tests on 18 doped crystals with gaps under 1 eV in r²SCAN, it missed 76 measured coefficients by 24 μV/K in the median, and nine in ten by under 100. Our checks add no k-points between the lines that a note describes, so a value can occasionally be off by several times what they show, above all where many bands cross near an edge, as in a supercell."}, "notes": ["The undoped values hang on the gap, and the coefficient above all on the assumption that electrons and holes have the same relaxation time. At 300 K they hold only for a perfect crystal, since a real one's defects can outnumber so few carriers.", "Each mass is that of one parabolic band with as many holes and the same conductivity or Seebeck coefficient. Those are of the holes alone, and count the undoped crystal's own among them.", "While one sign of carrier conducts, the coefficient depends on how the relaxation time changes with energy, and not on its length. The second set of values has scattering in proportion to the density of states, which in doped crystals missed measurements by more, nearly always falling short, and sometimes had the wrong sign.", "The highest power factor is sought among the dopings of 10¹⁷ to 10²¹ per cm³ that give the coefficient the carriers' own sign, and leave the Fermi level within 0.5 eV of the gap.", "Doping only moves the Fermi level in the static crystal's bands, which is crude at 10²¹ per cm³. Phonon drag and polarons are left out, and whether the crystal can be so doped or so heated isn't calculated."], "caution": "Some of these results are doubtful; see the notes after them.", "structure": {"cell": {"a": 11.38, "b": 13.171, "c": 4.144}, "sites": [["Ca", "2a", 0, 0, 0], ["Ca", "4g", 0.0888, 0.2518, 0], ["Ca", "4g", 0.175, 0.5145, 0], ["Ga", "4h", 0.1723, 0.7121, 0.5], ["As", "4g", 0.1613, 0.8185, 0], ["As", "4h", 0.019, 0.407, 0.5], ["As", "4h", 0.1561, 0.0976, 0.5]], "relaxed_in": "r²SCAN", "starting_structure": "a measured one from the Crystallography Open Database"}, "values": {"net_doping_per_cm3": [1e+18, 1e+19, 1e+20, 1e+21], "seebeck_coefficient_microvolt_per_K": {"300 K": [545, 349, 158, 12], "600 K": [27, 348, 212, 29], "900 K": [-34, 71, 224, 49]}, "seebeck_coefficient_with_scattering_by_density_of_states_microvolt_per_K": {"300 K": [511, 319, 141, 15], "600 K": [-164, 269, 212, 25], "900 K": [-120, -35, 214, 34]}, "seebeck_coefficient_by_axis_microvolt_per_K": {"a": {"300 K": [507, 315, 134, 46], "600 K": [-257, 203, 209, 126], "900 K": [-207, -134, 237, 192]}, "b": {"300 K": [522, 327, 132, 11], "600 K": [-280, 190, 175, 35], "900 K": [-261, -209, 140, 65]}, "c": {"300 K": [550, 353, 162, 12], "600 K": [149, 374, 216, 27], "900 K": [62, 159, 233, 44]}}, "conductivity_over_relaxation_time_1e18_per_ohm_m_s": {"300 K": [0.056, 0.55, 5.3, 35], "600 K": [0.25, 0.54, 4.8, 34], "900 K": [1.4, 1.4, 4.5, 33]}, "conductivity_over_relaxation_time_by_axis_1e18_per_ohm_m_s": {"a": {"300 K": [0.0025, 0.025, 0.2, 1.5], "600 K": [0.024, 0.024, 0.17, 1.9], "900 K": [0.13, 0.11, 0.19, 2.7]}, "b": {"300 K": [0.023, 0.23, 2.0, 4.3], "600 K": [0.19, 0.21, 1.5, 5.0], "900 K": [1.1, 0.91, 1.3, 5.7]}, "c": {"300 K": [0.14, 1.4, 14, 99], "600 K": [0.54, 1.4, 13, 95], "900 K": [2.9, 3.1, 12, 90]}}, "undoped_seebeck_coefficient_microvolt_per_K": {"300 K": null, "600 K": -72, "900 K": -46}, "undoped_seebeck_coefficient_with_scattering_by_density_of_states_microvolt_per_K": {"300 K": -494, "600 K": -226, "900 K": -128}, "undoped_seebeck_coefficient_by_axis_microvolt_per_K": {"a": {"300 K": -560, "600 K": -302, "900 K": -213}, "b": {"300 K": -492, "600 K": -330, "900 K": -265}, "c": {"300 K": null, "600 K": 51, "900 K": 49}}, "undoped_conductivity_over_relaxation_time_1e18_per_ohm_m_s": {"300 K": 0.0026, "600 K": 0.26, "900 K": 1.4}, "undoped_conductivity_over_relaxation_time_by_axis_1e18_per_ohm_m_s": {"a": {"300 K": 0.00041, "600 K": 0.028, "900 K": 0.13}, "b": {"300 K": 0.0023, "600 K": 0.23, "900 K": 1.1}, "c": {"300 K": 0.0052, "600 K": 0.52, "900 K": 2.8}}, "undoped_carriers_of_each_sign_per_cm3": {"300 K": 1.9e+16, "600 K": 2.1e+18, "900 K": 1.3e+19}, "fermi_level_below_the_valence_band_top_eV": {"300 K": [-0.1, -0.04, 0.03, 0.29], "600 K": [-0.21, -0.13, 0.0, 0.29], "900 K": [-0.22, -0.2, -0.05, 0.29]}, "conductivity_mass_in_electron_masses": {"300 K": [0.51, 0.51, 0.53, 0.81], "600 K": [0.57, 0.57, 0.59, 0.83], "900 K": [0.63, 0.63, 0.64, 0.86]}, "seebeck_mass_in_electron_masses": {"300 K": [1.5, 1.5, 1.4, 0.41], "600 K": [1.2, 1.2, 1.2, 0.48], "900 K": [1.0, 1.0, 0.98, 0.55]}, "highest_power_factor_over_relaxation_time_1e10_W_per_m_K2_s": {"300 K": 13, "600 K": 22, "900 K": 27}, "doping_at_that_power_factor_per_cm3": {"300 K": 9e+19, "600 K": 1e+20, "900 K": 2e+20}, "seebeck_coefficient_at_that_power_factor_microvolt_per_K": {"300 K": 167, "600 K": 180, "900 K": 171}, "gap_of_these_bands_eV": 0.37}, "ground_state": {"method": "r²SCAN", "program": "dft", "energy_above_hull_meV_per_atom": 0, "magnetic_order": "none"}, "notes_on_the_results": {"notes": ["The undoped crystal's own electrons and holes change the coefficient by 10 μV/K or more up to 10¹⁹ per cm³ at 600 K and up to 10²⁰ at 900 K, and the second set's often at heavier doping and lower temperature too. Those values, of which some even have their sign reversed, hang on the gap, and on giving electrons and holes the same relaxation time. r²SCAN usually makes a gap too narrow. HSE06 gives these bands a gap of 0.69 eV.", "The bands have a gap of 0.37 eV, against a gap of 0.38 eV without spin–orbit coupling.", "The sums count the calculated bands' states within 1.2 eV of the band edges, with BoltzTraP2's limit on the Fermi function's argument (fd._FD_XMAX) set to 60. For the second set, our script finds the mean squared velocity at each energy in bins of 0.005 meV, on up to eight randomly shifted k-meshes.", "BoltzTraP2 interpolated the bands from 508 k-points that symmetry leaves distinct, and misses further points near the edges by about 1 meV. The crystal's lattice planes lie up to 13.2 Å apart, so each k-point near a band edge was put on a line of 16 across the zone, at right angles to those planes. As a check, the sums were repeated with lines of half as many, and with a Fourier series that is smoother from one line to the next, each time with other random shifts. That changes the given tables of Seebeck coefficients and conductivities by 4% or less, with a coefficient's size taken as at least 86 μV/K and at most 500. Any that it changes by over 5%, or doesn't give, is null, as is an axis's coefficient wherever its conductivity is. So is any mass or power factor that rests on one, or itself changes by over 10%, or whose best doping isn't settled.", "The values without an axis are for grains of all orientations side by side. It can conduct under 5% as well along a and along b as it does at best, so the coefficient there is of little use, and a few carriers of the other sign can set it.", "The remaining notes are on the crystal's structure and ground state.", "In r²SCAN, a gap as narrow as this crystal's is often half the real one, or less."]}, "run_times": {"this_property": ["r²SCAN+SOC single point with band energies, 4 runs (26 atoms, 32 k-points): from 86 s (bands at 14 k-points) to 3.6 min (bands at 54 k-points) on 16 vCPUs (Intel Xeon), summing to 8.9 min.", "r²SCAN+SOC single point with band energies, 4 runs (26 atoms, 32 k-points): from 3.3 min (bands at 95 k-points) to 6.6 min (bands at 96 k-points) on 16 vCPUs (Intel Xeon), summing to 21 min.", "BoltzTraP2, band interpolation and Boltzmann transport, 3 runs (26 atoms, 16 bands): from 14 s to 20 s (both of those: 508 irreducible k-points) on 4 vCPUs (AMD EPYC), summing to 49 s.", "Together these used 7.9 vCPU-hours."]}}